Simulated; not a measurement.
{"formula": "Ti2(SO4)3", "space_group": "P-1", "property": "magnetic ground state among collinear orders", "method": {"name": "r²SCAN+U (U = 1.4 eV on Ti)", "program": "dft", "known_error": "On oxides and halides with a U in our tests, it told rightly whether a magnet has a net moment or is an antiferromagnet in 158 of 184, missed measured ordered moments by 0.3 μB on average, and gave an order to 10 of 11 that really have none. Its competing phases and elements may have used one too. Put on one zero, their energies agreed within 0.13 meV per atom in nine of ten, but about one magnetic run in fifty ended in another state."}, "notes": ["The moments are spins alone, and a site's is that within a sphere whose radius is about 0.4 of its atom's shortest bond.", "A label such as Ti1 counts that element's sites, in the structure's order.", "A U can give moments to a compound with one d electron that really has none, as it does the metal SrVO₃, and VO₂, whose ions really pair.", "With a U, an order of the d orbitals can distort a crystal far more than it really does."], "caution": "Some of these results are doubtful; see the notes after them.", "structure": {"cell": {"a": 8.4, "b": 8.406, "c": 8.924, "alpha": 62.94, "beta": 62.1, "gamma": 60.76}, "sites": [["Ti", "2i", 0.1438, 0.1425, 0.068], ["Ti", "2i", 0.3526, 0.3543, 0.4474], ["S", "2i", 0.0325, 0.4677, 0.2471], ["S", "2i", 0.2524, 0.9631, 0.7497], ["S", "2i", 0.4512, 0.7551, 0.2557], ["O", "2i", 0.02, 0.62, 0.0794], ["O", "2i", 0.1136, 0.2809, 0.2156], ["O", "2i", 0.1171, 0.893, 0.762], ["O", "2i", 0.1598, 0.4769, 0.3101], ["O", "2i", 0.1601, 0.5143, 0.6202], ["O", "2i", 0.2042, 0.9848, 0.9234], ["O", "2i", 0.2339, 0.1514, 0.6142], ["O", "2i", 0.2622, 0.8891, 0.2363], ["O", "2i", 0.3949, 0.2007, 0.907], ["O", "2i", 0.4511, 0.83, 0.7054], ["O", "2i", 0.465, 0.7685, 0.4083], ["O", "2i", 0.4657, 0.5593, 0.2892]], "relaxed_in": "r²SCAN+U (U = 1.4 eV on Ti)", "starting_structure": "a calculated one from the Materials Project"}, "values": {"magnetic_order": "ferromagnetic", "kind_of_order_is_decided_in_this_method": false, "net_moment_μB_per_formula_unit": 2.0, "magnetisation_T": 0.1, "site_moments_μB": {"Ti1": 0.72, "Ti2": 0.73}, "list_of_orders": [{"order": "parallel spins", "energy_meV_per_magnetic_atom": 0}, {"order": "spins opposed in none of the Ti1–Ti2 pairs at 4.68 Å, none of the Ti2–Ti2 pairs at 4.82 Å, none of the Ti1–Ti1 pairs at 4.91 Å, none of the Ti2–Ti2 pairs at 4.97 Å and all at 5.02 Å", "energy_meV_per_magnetic_atom": 0.3}, {"order": "spins opposed in none of the Ti1–Ti2 pairs at 4.68 Å, none of the Ti2–Ti2 pairs at 4.82 Å, all of the Ti1–Ti1 pairs at 4.91 Å, none of the Ti2–Ti2 pairs at 4.97 Å and all at 5.02 Å", "energy_meV_per_magnetic_atom": 0.4}, {"order": "spins opposed in all of the Ti1–Ti2 pairs at 4.68 Å, none of the Ti2–Ti2 pairs at 4.82 Å, all of the Ti1–Ti1 pairs at 4.91 Å, none of the Ti2–Ti2 pairs at 4.97 Å and none at 5.02 Å", "energy_meV_per_magnetic_atom": 0.6}]}, "ground_state": {"method": "r²SCAN+U", "program": "dft", "energy_above_hull_meV_per_atom": 9}, "notes_on_the_results": {"notes": ["By their coarse meshes of k-points, the list's energies can be several meV off.", "The lowest orders that were compared lie within 1 meV per magnetic atom of each other, so in this method the crystal would order only below about 10 K, if at all, unless other pairs of spins couple more strongly.", "The crystal's relaxation began in space group R-3 with 34 atoms in the primitive cell, and didn't keep that symmetry.", "The magnetic order is undecided, since the lowest states are too close to rank with confidence. One of them has opposed spins and no net moment, and the values are for another.", "This is the lowest state found from 35 collinear starts. The list's distances and energies, per Ti, are from rougher runs with fewer k-points, on the structure relaxed from parallel spins. With the full k-points, and relaxed only where that promised a gain, the best other state lies 0.3 meV per Ti higher. The gap depends on the order: in r²SCAN+U and on the same k-points, another state, with opposed spins and no net moment, has a gap that is 0.07 eV wider. In the rougher runs, an opposed order at +1.0 meV per Ti has a gap in r²SCAN+U that is 0.23 eV wider than parallel spins'. The list leaves out further states, from +0.4 up.", "The electrons with a U may settle in several states, and this is the lowest that a search found in this cell. The orbitals with a U have less symmetry than the starting structure, and the atoms were free to follow. A run that starts from free atoms' orbitals, with high parallel spins, ends instead in a metal. Before DFT's relaxation, which may have begun from a structure that a learned potential had relaxed, that lies 22 meV per atom above the lowest state that a search of the orbitals finds."]}}